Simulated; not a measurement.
{"step": "SiH3N(CH3)2* → N(CH3)2* + SiH3*", "covered_by": "O*, 16 in the cell, or 12.9 a nm²", "face": "tetragonal WSi₂(112)", "about": "Part of a network of reactions for the thermal atomic layer deposition of WSi2 on itself. The slab was cut from the crystal at rev-vdW-DF2's lattice (a = 3.226, c = 7.858 Å), and is 8.4 Å thick, with its lowest 57% of atoms held and Si outermost. In rev-vdW-DF2 it had the lowest surface energy of 19 endings of 9 low-index faces that aren't polar, each in its smallest cell, at chemical potentials midway between those of the film's equilibria with its two neighbouring solids. In rev-vdW-DF2's tests of this slab with Cl, CO and an adatom, a finer k-mesh than the energies' moved an energy of adsorption by up to 0.005 eV (0.3%), a wider cell (where the site was the same) by 0.04 eV (2.4%), and more held layers by 0.09 eV (5.5%), where the percentages are of those energies' mean size. Its outer atoms shift off their symmetric places, in patterns that lie within 0.02 eV a cell of one another. The film is taken to be this form of the crystal, though it may grow in another, or be amorphous.", "method": "Plane-wave PAW DFT in our DFT code. rev-vdW-DF2 made the structures and vibrations, from starts that learned potentials proposed, and r²SCAN+rVV10, optB88-vdW and RPBE are single points on those structures. optB88-vdW is close kin to rev-vdW-DF2, so their agreement shows little. RPBE has no dispersion, so it binds large fragments too weakly, to the slab and to each other. A star marks what is adsorbed. Energies are electronic, with no zero-point energy unless they say so. PET-MAD ran with D3 dispersion. The slab is W24Si60, with its lowest 48 atoms held, in a cell of 1.24 nm² by 25 Å, with a dipole correction. Its k-mesh is 2×2 shifted for structures and 3×3 for energies, which are extrapolated from a Gaussian smearing of 0.2 eV. Each energy had a search for lower electronic states. rev-vdW-DF2's also tested for a magnet, and the other methods have spin only where it found one. In a bond or a structure the slab's atoms are marked (s) and the layer's (l), and z is from the slab's highest atom under the layer alone. Atoms count as bonded within 1.22 times the sum of their covalent radii plus 0.1 Å, and hollows of different stacking aren't told apart. Wavenumbers are with the slab held still, so by the reduced mass the stretch of a bond to one of its atoms is too low, by up to about half where that atom is much the lighter. The layer is held still too, so the stretch of a heavy atom's bond to one of its light atoms can be several times too low. The layer's copies are spectators, and whatever the equation names is added to them. Every structure has that same count, which stay whole on the slab but are arranged anew, and its energy is taken against the layer alone, as its own search arranged it, which needn't be the lowest way. What is added can squeeze the spectators into the rest of a small cell, which can cost more than on a wide face at this coverage. Only a metal atom that is added, bare or in a complex, may bond to spectators, and not if one of its ligands is their like. Any other bond to one counts as another species, and so as another step. Whether such a layer would form, or last at a process's temperature, isn't tested here. Each reactant and product is at its lowest found, in a cell of its own with the whole layer. But SiH3N(CH3)2* was sought by landing the free molecule, so a lower form may lie behind a barrier. A path may pass through such a form, and the values still count from the given one.", "the_layer_alone_in_rev-vdW-DF2": {"copies_by_their_bonds": {"O to 2 Si": 12, "O to 2 Si and 1 W": 3, "O to 1 Si and 1 W": 1}, "copies_under_a_slab_atom": 3, "it_rebuilds_the_face": "It moves atoms of the slab by up to about 1.7 Å."}, "search": "The learned potential PET-MAD began 18 scans and 40 guesses with the bonds half made, tried tops in 112 further arrangements of the spectators, and refined the lowest. DFT tried 1 of its lowest paths, and a lower one may exist. Moves between sites, of the spectators too, are taken to be faster than the step.", "known_errors": ["Against 15 barriers of small molecules on Ru, Rh, Ir and NiAl, derived from measurements (three are those of functionals that match molecular beams, one of them RPBE), the mean absolute error was 0.41 eV (46% of the mean size) in rev-vdW-DF2, 0.50 (55%) in r²SCAN+rVV10, 0.35 (39%) in optB88-vdW and 0.16 (18%) in RPBE. On average rev-vdW-DF2 put the 7 from the gas 0.56 eV (77%) too low, the 5 splittings on the surface 0.29 eV (31%) too low and the 3 recombinations 0.28 eV (22%) too high. In rev-vdW-DF2, 29 differences between them of over 0.2 eV (0.87 on average) were 58% off, and 86% had the right sign. So rev-vdW-DF2 missed our pass mark (0.2 eV and 25%, with differences under 50% off and 85% right in sign). RPBE met it. Trends between faces are barely tested. No measured case had a halogen, a precursor or a large ligand, or was on Mo or a silicide.", "That check is of clean faces. Among spectators only two values were checked, water's binding among O on Ru and CO's barrier to burning among O on Rh (with 0.44 of a layer, against the measured 0.5), and the mean absolute error was 0.18 eV (20% of the mean size) in rev-vdW-DF2, 0.33 (37%) in r²SCAN+rVV10, 0.18 (21%) in optB88-vdW and 0.27 (30%) in RPBE. These are too few for a pass.", "A lower arrangement may exist. A fragment that is no step's reactant has seldom had such a start.", "Of 161 random states and tops on covered faces, a search twice as long from another seed found one lower by over 0.1 eV for 29 (18%), by 1.12 eV at most, and only a higher one for 25. It found one for 1 of the 2 that had none.", "In 14 random cases with no spin in the narrower cells, VASP's r²SCAN+rVV10 gave the saddles' heights over their two ends within 0.008 eV of this program's on average (1.0% of their mean size), and 0.04 eV at worst."], "outcome": "The top is a saddle that was converged on DFT's forces, with a negative curvature along its mode. DFT relaxations from its two sides gave the structures before and after it. Those could stop at 0.05 eV/Å, so either may be a shelf and no true minimum.", "top_above_the_reactants_eV": {"covered": {"rev-vdW-DF2": 1.79, "r²SCAN+rVV10": 2.02, "optB88-vdW": 1.77, "RPBE": 1.87, "range": "0.25 eV, 13% of their mean size (0.25 eV without RPBE)"}, "clean": {"rev-vdW-DF2": 0.61, "r²SCAN+rVV10": 0.7, "optB88-vdW": 0.64, "RPBE": 0.63}}, "top_above_the_free_molecule_eV": {"covered": {"rev-vdW-DF2": 0.31, "r²SCAN+rVV10": 0.37, "optB88-vdW": 0.14, "RPBE": 1.73, "range": "1.59 eV, 249% of their mean size (0.23 eV without RPBE)", "signs": "agree"}, "clean": {"rev-vdW-DF2": -0.71, "r²SCAN+rVV10": -0.73, "optB88-vdW": -0.69, "RPBE": 0.39}}, "rise_of_the_top_from_the_clean_face_eV": {"rev-vdW-DF2": 1.02, "r²SCAN+rVV10": 1.09, "optB88-vdW": 0.83, "RPBE": 1.34, "range": "0.51 eV, 48% of their mean size (0.26 eV without RPBE)", "signs": "agree"}, "rates": {"about": "By transition-state theory, at kT/h over the highest in free energy of the top and the two sides, with no tunnelling, diffusion or count of equivalent paths. Where two fragments meet, a constant is per site, and is to be multiplied by both coverages. The adsorbate's atoms vibrate harmonically on a rigid slab, with imaginary modes and those under 50 cm⁻¹ raised to that, which understates the entropy of what is loosely bound. They leave out the layer's own vibrations and the entropy of its arrangements. The products apart have no energy here, so no rise to them is counted.", "°C": [200, 300, 400], "forward": {"rev-vdW-DF2_zero_point_change_to_the_top_eV": -0.08, "rev-vdW-DF2_prefactor_over_the_top_at_300_°C_per_s": "8.7e+12", "log10_rate_constant_per_s": {"rev-vdW-DF2": [-5.3, -2.1, 0.2], "r²SCAN+rVV10": [-7.7, -4.1, -1.5], "optB88-vdW": [-5.1, -1.9, 0.3], "RPBE": [-6.2, -2.8, -0.4], "range": [2.6, 2.2, 1.8], "range_without_RPBE": [2.6, 2.2, 1.8]}}, "from_the_gas": {"about": "Of an ideal gas that is trapped at every collision, and then either leaves or takes this step, on 15 sites a nm². It assumes a free way to where the path begins, which may be a ready hole in the layer, so the real chance may be orders of magnitude lower.", "collisions_per_site_and_s_at_10_Pa": [9300.0, 8500.0, 7800.0], "log10_chance_per_collision_if_the_way_in_is_free": {"rev-vdW-DF2": [-9.9, -9.1, -8.5], "r²SCAN+rVV10": [-10.5, -9.6, -8.9], "optB88-vdW": [-8.1, -7.6, -7.2], "RPBE": [-25.0, -21.6, -19.2], "range": [16.9, 14.0, 12.0], "range_without_RPBE": [2.4, 2.0, 1.7]}}}, "in_rev-vdW-DF2": {"apart": {"SiH3N(CH3)2*": "N to 1 Si", "SiH3*": "Si to 1 Si"}, "along_the_path": {"before": {"eV_against_the_top_on_the_structures_mesh": -1.75, "parting_N5–Si10_Å": 1.86, "bonded": "N to 1 Si"}, "top": {"eV_against_the_top_on_the_structures_mesh": 0.0, "parting_N5–Si10_Å": 2.4, "bonded": "N to 1 Si; Si to 1 Si"}, "after": {"eV_against_the_top_on_the_structures_mesh": -0.58, "parting_N5–Si10_Å": 3.46, "bonded": "N to 1 Si; Si to 1 Si"}}, "at_the_top": {"bonds_to_the_slab_Å": {"N5–Si(s)": [1.85], "Si10–Si(s)": [2.72]}, "own_bonds_Å": {"C1–N5": 1.48, "N5–C6": 1.47, "Si10–H11": 1.49, "Si10–H12": 1.49, "Si10–H13": 1.51}, "bader_charge_e": -0.26, "bader_charges_e": {"C1": 0.29, "N5": -1.31, "C6": 0.29, "Si10": 2.14}, "work_function_eV": {"the_layer_alone": 5.9, "with_it": 5.22}, "wavenumbers_cm-1": "207i 102 110 132 179 195 224 241 258 288 334 367 486 529 607 810 907 916 966 1008 1066 1120 1131 1214 1376 1400 1425 1433 1447 1456 2026 2154 2200 2927 2941 2979 3000 3043 3069", "to_the_nearest_spectators_Å": ["H7–O(l) 2.43", "N5–O(l) 2.54", "N5–O(l) 2.59"], "structure_Å": "C1 0.00 0.00 2.77; H2 1.08 0.04 2.61; H3 -0.24 0.39 3.77; H4 -0.34 -1.05 2.72; N5 -0.70 0.81 1.75; C6 -2.15 0.72 2.00; H7 -2.50 -0.32 1.88; H8 -2.37 1.03 3.04; H9 -2.70 1.39 1.33; Si10 -0.09 3.04 2.38; H11 -1.08 2.74 3.46; H12 1.29 2.57 2.70; H13 -0.05 4.55 2.36; Si(s) -0.08 0.65 0.02; Si(s) -0.98 3.64 -0.11; O(l) -1.84 -2.29 0.62; O(l) 1.50 1.04 0.51; O(l) -1.07 1.97 -0.54"}}, "notes": ["The two faces' tops are bound in unlike ways, so their difference includes a change of path."], "doubts": ["Some of these results are doubtful; see the notes after them."], "notes_on_the_results": {"doubts": ["SiH3N(CH3)2*, with the layer, moves an atom of the slab by about 1.68 Å, so it doesn't simply lie on the face as that was cut.", "SiH3*, with the layer, moves an atom of the slab by about 1.69 Å, so it doesn't simply lie on the face as that was cut.", "In rev-vdW-DF2 2 of 3 starts of SiH3* on the clean face didn't stay as they were. The lowest of those became SiH2* + H*, 0.44 eV below the given state, which may be short-lived.", "The top, with the layer, moves an atom of the slab by about 1.63 Å, so it doesn't simply lie on the face as that was cut."]}, "run_times": ["a search for a fragment's layers with the learned potential PET-MAD (113 atoms): 4,256 s on 16 vCPUs (AMD EPYC).", "anneals by molecular dynamics, and relaxations with a learned potential, and not DFT (100 atoms): 118 s on one shared H100.", "relaxations with a learned potential, and not DFT (100 atoms): 2 s on one shared H100.", "rev-vdW-DF2 relaxation of a slab in our DFT code, 3 runs (100 atoms): 112 to 205 s each on 16 vCPUs (AMD EPYC, Intel Xeon).", "rev-vdW-DF2 single point on a slab in our DFT code, with a search for lower electronic states, 3 runs (100 to 113 atoms): 46 to 771 s each on 16 vCPUs (AMD EPYC, Intel Xeon).", "a search for a fragment's poses with the learned potential PET-MAD (97 atoms): 691 s on 16 vCPUs (Intel Xeon).", "a search for a step's saddles with the learned potential PET-MAD, 2 runs (97 to 113 atoms): 1,802 to 2,700 s each on 16 vCPUs (AMD EPYC, Intel Xeon).", "a search for a fragment's poses among spectators with the learned potential PET-MAD (113 atoms): 1,903 s on 16 vCPUs (Intel Xeon).", "rev-vdW-DF2 search for a saddle and its ends in our DFT code, with the learned potential PET-MAD choosing the steps (113 atoms): 848 s on 16 vCPUs (Intel Xeon).", "r²SCAN+rVV10 single point on a slab in our DFT code, with a search for lower electronic states, 2 runs (100 to 113 atoms): 146 to 293 s each on 16 vCPUs (AMD EPYC, Intel Xeon).", "optB88-vdW single point on a slab in our DFT code, with a search for lower electronic states, 2 runs (100 to 113 atoms): 60 to 74 s each on 16 vCPUs (AMD EPYC, Intel Xeon).", "RPBE single point on a slab in our DFT code, with a search for lower electronic states, 2 runs (100 to 113 atoms): 41 to 50 s each on 16 vCPUs (AMD EPYC, Intel Xeon).", "rev-vdW-DF2 force constants of an adsorbate by finite differences in our DFT code, 3 runs (113 atoms): 369 to 411 s each on 16 vCPUs (AMD EPYC)."]}